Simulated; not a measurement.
{"series": "A molecule breaks one of a surface atom's bonds (the etchant: H₂S; the proton's relay: none; the surface: α-quartz SiO₂(0001) with 9.7 geminal silanols per nm²; the site: 1; the atom's end groups at first: F₂; the kind of bond: one to the solid; the earlier steps' gas: HF)", "what_changes": "the number of earlier steps on that atom", "about": "These values are gathered from the members' own records, and the series may have further members that aren't given here. A pair of members is compared in the methods that have both. The methods disagree on it if two put it in opposite orders, each by more than any stated margin, and it's otherwise too close to tell if one is within that margin. Signs are counted likewise. A percentage is null where the mean size is within the margin. Agreement between methods doesn't show that they're right.", "quantities": [{"quantity": "the barrier from the lowest earlier minimum on the surface to the saddle, in eV", "methods_and_checks": ["Plane-wave PAW DFT on slabs in VASP 6.6.1, with no zero-point terms. A learned potential proposed the structures, r²SCAN+rVV10 converged them, and any other method is a single point on those. Where 17 saddles from the same search were set against experiments, mostly for small molecules on silicon and metals, r²SCAN+rVV10's energy from the gas was off by 0.38 eV on average (70% of their mean size), and too low in 16. Against seven measured activation energies of eliminations from silanes, halodisilanes and germanes in the gas, r²SCAN+rVV10 with zero-point terms was off by 0.18 eV on average (8%), and missed our mark on the changes between like reactions (0.28 eV off, or about 100% of their mean size). On those molecules ωB97M-V (7%) and CCSD(T) (5%) met our marks. The highest step of one atom's removal didn't predict the measured activation energies of eight whole etches of Si and SiO₂, and missed our mark. Three of those, all by halogens or their atoms, had a stage for which no path to a stable product was found, and the other five were off by 0.8 eV on average (about 80%). These checks, and any counts of repeated searches, are from calculations in our DFT code, another code. The quickest 26 of 28 steps that were searched afresh in both codes had the same sort of outcome, though in one a search found only a part of the path. Their r²SCAN+rVV10 barriers and other energies differed by a mean 0.018 eV (under 2%), and by at most 0.05 eV but for two reaction energies (0.13 and 0.28 eV), whose searches probably found different products. The other 2 weren't compared. RPBE has no dispersion term, so can put a state that dispersion binds, as it does a large adsorbed molecule, far too high. The methods' agreement is therefore also counted without it. A value “on a cluster” is a hybrid's on the slab, corrected to the named method on a cluster that is cut from it, and so isn't independent of that hybrid's."], "members": [{"member": "0, (*O)₂SiF₂, bond to *O (a back bond)", "note": "Its own record lists a doubt.", "r²SCAN+rVV10": 2.02, "CCSD(T) on a cluster": 2.41, "HSE06-D3(BJ)": 2.1, "rev-vdW-DF2": 1.93, "RPBE": 2.42, "ωB97M-V on a cluster": 2.25}, {"member": "1, (*O)SiF₃, bond to *O (a back bond)", "r²SCAN+rVV10": 1.86, "CCSD(T) on a cluster": 2.25, "HSE06-D3(BJ)": 1.94, "rev-vdW-DF2": 1.82, "RPBE": 2.22, "ωB97M-V on a cluster": 2.09}], "agreement": {"margin": 0.03, "all methods but CCSD(T) on a cluster and RPBE and ωB97M-V on a cluster": {"on_each_member's_sign": {"agree": 2, "disagree": 0}, "on_each_pair's_order": {"agree": 1, "disagree": 0}}, "all methods": {"on_each_member's_sign": {"agree": 2, "disagree": 0}, "on_each_pair's_order": {"agree": 1, "disagree": 0}}, "HSE06-D3(BJ) against r²SCAN+rVV10": {"on_each_member's_sign": {"agree": 2, "disagree": 0}, "on_each_pair's_order": {"agree": 1, "disagree": 0}, "mean_difference": 0.08, "mean_absolute_difference_as_percent_of_the_mean_size": 4.1, "mean_absolute_difference_in_changes_between_members_as_percent_of_their_mean_size": 0.0}, "rev-vdW-DF2 against r²SCAN+rVV10": {"on_each_member's_sign": {"agree": 2, "disagree": 0}, "on_each_pair's_order": {"agree": 1, "disagree": 0}, "mean_difference": -0.065, "mean_absolute_difference_as_percent_of_the_mean_size": 3.4, "mean_absolute_difference_in_changes_between_members_as_percent_of_their_mean_size": 31.3}, "CCSD(T) on a cluster against r²SCAN+rVV10": {"on_each_member's_sign": {"agree": 2, "disagree": 0}, "on_each_pair's_order": {"agree": 1, "disagree": 0}, "mean_difference": 0.39, "mean_absolute_difference_as_percent_of_the_mean_size": 20.1, "mean_absolute_difference_in_changes_between_members_as_percent_of_their_mean_size": 0.0}, "RPBE against r²SCAN+rVV10": {"on_each_member's_sign": {"agree": 2, "disagree": 0}, "on_each_pair's_order": {"agree": 1, "disagree": 0}, "mean_difference": 0.38, "mean_absolute_difference_as_percent_of_the_mean_size": 19.6, "mean_absolute_difference_in_changes_between_members_as_percent_of_their_mean_size": 25.0}, "ωB97M-V on a cluster against r²SCAN+rVV10": {"on_each_member's_sign": {"agree": 2, "disagree": 0}, "on_each_pair's_order": {"agree": 1, "disagree": 0}, "mean_difference": 0.23, "mean_absolute_difference_as_percent_of_the_mean_size": 11.9, "mean_absolute_difference_in_changes_between_members_as_percent_of_their_mean_size": 0.0}}}, {"quantity": "the largest rise on the whole way from the reactants to the products, any desorption included, in eV", "methods_and_checks": ["Plane-wave PAW DFT on slabs in VASP 6.6.1, with no zero-point terms. A learned potential proposed the structures, r²SCAN+rVV10 converged them, and any other method is a single point on those. Where 17 saddles from the same search were set against experiments, mostly for small molecules on silicon and metals, r²SCAN+rVV10's energy from the gas was off by 0.38 eV on average (70% of their mean size), and too low in 16. Against seven measured activation energies of eliminations from silanes, halodisilanes and germanes in the gas, r²SCAN+rVV10 with zero-point terms was off by 0.18 eV on average (8%), and missed our mark on the changes between like reactions (0.28 eV off, or about 100% of their mean size). On those molecules ωB97M-V (7%) and CCSD(T) (5%) met our marks. The highest step of one atom's removal didn't predict the measured activation energies of eight whole etches of Si and SiO₂, and missed our mark. Three of those, all by halogens or their atoms, had a stage for which no path to a stable product was found, and the other five were off by 0.8 eV on average (about 80%). These checks, and any counts of repeated searches, are from calculations in our DFT code, another code. The quickest 26 of 28 steps that were searched afresh in both codes had the same sort of outcome, though in one a search found only a part of the path. Their r²SCAN+rVV10 barriers and other energies differed by a mean 0.018 eV (under 2%), and by at most 0.05 eV but for two reaction energies (0.13 and 0.28 eV), whose searches probably found different products. The other 2 weren't compared. RPBE has no dispersion term, so can put a state that dispersion binds, as it does a large adsorbed molecule, far too high. The methods' agreement is therefore also counted without it. A value “on a cluster” is a hybrid's on the slab, corrected to the named method on a cluster that is cut from it, and so isn't independent of that hybrid's."], "members": [{"member": "0, (*O)₂SiF₂, bond to *O (a back bond)", "note": "Its own record lists a doubt.", "r²SCAN+rVV10": 2.02, "CCSD(T) on a cluster": 2.41, "HSE06-D3(BJ)": 2.1, "rev-vdW-DF2": 1.93, "RPBE": 2.42, "ωB97M-V on a cluster": 2.25}, {"member": "1, (*O)SiF₃, bond to *O (a back bond)", "r²SCAN+rVV10": 1.86, "CCSD(T) on a cluster": 2.25, "HSE06-D3(BJ)": 1.94, "rev-vdW-DF2": 1.82, "RPBE": 2.22, "ωB97M-V on a cluster": 2.09}], "agreement": {"margin": 0.03, "all methods but CCSD(T) on a cluster and RPBE and ωB97M-V on a cluster": {"on_each_member's_sign": {"agree": 2, "disagree": 0}, "on_each_pair's_order": {"agree": 1, "disagree": 0}}, "all methods": {"on_each_member's_sign": {"agree": 2, "disagree": 0}, "on_each_pair's_order": {"agree": 1, "disagree": 0}}, "HSE06-D3(BJ) against r²SCAN+rVV10": {"on_each_member's_sign": {"agree": 2, "disagree": 0}, "on_each_pair's_order": {"agree": 1, "disagree": 0}, "mean_difference": 0.08, "mean_absolute_difference_as_percent_of_the_mean_size": 4.1, "mean_absolute_difference_in_changes_between_members_as_percent_of_their_mean_size": 0.0}, "rev-vdW-DF2 against r²SCAN+rVV10": {"on_each_member's_sign": {"agree": 2, "disagree": 0}, "on_each_pair's_order": {"agree": 1, "disagree": 0}, "mean_difference": -0.065, "mean_absolute_difference_as_percent_of_the_mean_size": 3.4, "mean_absolute_difference_in_changes_between_members_as_percent_of_their_mean_size": 31.3}, "CCSD(T) on a cluster against r²SCAN+rVV10": {"on_each_member's_sign": {"agree": 2, "disagree": 0}, "on_each_pair's_order": {"agree": 1, "disagree": 0}, "mean_difference": 0.39, "mean_absolute_difference_as_percent_of_the_mean_size": 20.1, "mean_absolute_difference_in_changes_between_members_as_percent_of_their_mean_size": 0.0}, "RPBE against r²SCAN+rVV10": {"on_each_member's_sign": {"agree": 2, "disagree": 0}, "on_each_pair's_order": {"agree": 1, "disagree": 0}, "mean_difference": 0.38, "mean_absolute_difference_as_percent_of_the_mean_size": 19.6, "mean_absolute_difference_in_changes_between_members_as_percent_of_their_mean_size": 25.0}, "ωB97M-V on a cluster against r²SCAN+rVV10": {"on_each_member's_sign": {"agree": 2, "disagree": 0}, "on_each_pair's_order": {"agree": 1, "disagree": 0}, "mean_difference": 0.23, "mean_absolute_difference_as_percent_of_the_mean_size": 11.9, "mean_absolute_difference_in_changes_between_members_as_percent_of_their_mean_size": 0.0}}}, {"quantity": "the saddle's energy from the gas, in eV", "methods_and_checks": ["Plane-wave PAW DFT on slabs in VASP 6.6.1, with no zero-point terms. A learned potential proposed the structures, r²SCAN+rVV10 converged them, and any other method is a single point on those. Where 17 saddles from the same search were set against experiments, mostly for small molecules on silicon and metals, r²SCAN+rVV10's energy from the gas was off by 0.38 eV on average (70% of their mean size), and too low in 16. Against seven measured activation energies of eliminations from silanes, halodisilanes and germanes in the gas, r²SCAN+rVV10 with zero-point terms was off by 0.18 eV on average (8%), and missed our mark on the changes between like reactions (0.28 eV off, or about 100% of their mean size). On those molecules ωB97M-V (7%) and CCSD(T) (5%) met our marks. The highest step of one atom's removal didn't predict the measured activation energies of eight whole etches of Si and SiO₂, and missed our mark. Three of those, all by halogens or their atoms, had a stage for which no path to a stable product was found, and the other five were off by 0.8 eV on average (about 80%). These checks, and any counts of repeated searches, are from calculations in our DFT code, another code. The quickest 26 of 28 steps that were searched afresh in both codes had the same sort of outcome, though in one a search found only a part of the path. Their r²SCAN+rVV10 barriers and other energies differed by a mean 0.018 eV (under 2%), and by at most 0.05 eV but for two reaction energies (0.13 and 0.28 eV), whose searches probably found different products. The other 2 weren't compared. RPBE has no dispersion term, so can put a state that dispersion binds, as it does a large adsorbed molecule, far too high. The methods' agreement is therefore also counted without it. A value “on a cluster” is a hybrid's on the slab, corrected to the named method on a cluster that is cut from it, and so isn't independent of that hybrid's."], "members": [{"member": "0, (*O)₂SiF₂, bond to *O (a back bond)", "note": "Its own record lists a doubt.", "r²SCAN+rVV10": 1.51, "CCSD(T) on a cluster": 1.91, "HSE06-D3(BJ)": 1.58, "rev-vdW-DF2": 1.45, "RPBE": 2.27, "ωB97M-V on a cluster": 1.75}, {"member": "1, (*O)SiF₃, bond to *O (a back bond)", "r²SCAN+rVV10": 1.41, "CCSD(T) on a cluster": 1.81, "HSE06-D3(BJ)": 1.49, "rev-vdW-DF2": 1.41, "RPBE": 2.18, "ωB97M-V on a cluster": 1.65}], "agreement": {"margin": 0.03, "all methods but CCSD(T) on a cluster and RPBE and ωB97M-V on a cluster": {"on_each_member's_sign": {"agree": 2, "disagree": 0}, "on_each_pair's_order": {"agree": 1, "disagree": 0}}, "all methods": {"on_each_member's_sign": {"agree": 2, "disagree": 0}, "on_each_pair's_order": {"agree": 1, "disagree": 0}}, "HSE06-D3(BJ) against r²SCAN+rVV10": {"on_each_member's_sign": {"agree": 2, "disagree": 0}, "on_each_pair's_order": {"agree": 1, "disagree": 0}, "mean_difference": 0.075, "mean_absolute_difference_as_percent_of_the_mean_size": 5.1, "mean_absolute_difference_in_changes_between_members_as_percent_of_their_mean_size": 10.0}, "rev-vdW-DF2 against r²SCAN+rVV10": {"on_each_member's_sign": {"agree": 2, "disagree": 0}, "on_each_pair's_order": {"agree": 1, "disagree": 0}, "mean_difference": -0.03, "mean_absolute_difference_as_percent_of_the_mean_size": 2.1, "mean_absolute_difference_in_changes_between_members_as_percent_of_their_mean_size": 60.0}, "CCSD(T) on a cluster against r²SCAN+rVV10": {"on_each_member's_sign": {"agree": 2, "disagree": 0}, "on_each_pair's_order": {"agree": 1, "disagree": 0}, "mean_difference": 0.4, "mean_absolute_difference_as_percent_of_the_mean_size": 27.4, "mean_absolute_difference_in_changes_between_members_as_percent_of_their_mean_size": 0.0}, "RPBE against r²SCAN+rVV10": {"on_each_member's_sign": {"agree": 2, "disagree": 0}, "on_each_pair's_order": {"agree": 1, "disagree": 0}, "mean_difference": 0.765, "mean_absolute_difference_as_percent_of_the_mean_size": 52.4, "mean_absolute_difference_in_changes_between_members_as_percent_of_their_mean_size": 10.0}, "ωB97M-V on a cluster against r²SCAN+rVV10": {"on_each_member's_sign": {"agree": 2, "disagree": 0}, "on_each_pair's_order": {"agree": 1, "disagree": 0}, "mean_difference": 0.24, "mean_absolute_difference_as_percent_of_the_mean_size": 16.4, "mean_absolute_difference_in_changes_between_members_as_percent_of_their_mean_size": 0.0}}}, {"quantity": "the adsorption energy, in eV", "methods_and_checks": ["Plane-wave PAW DFT on slabs in VASP 6.6.1, with no zero-point terms. A learned potential proposed the structures, r²SCAN+rVV10 converged them, and any other method is a single point on those. Where 17 saddles from the same search were set against experiments, mostly for small molecules on silicon and metals, r²SCAN+rVV10's energy from the gas was off by 0.38 eV on average (70% of their mean size), and too low in 16. Against seven measured activation energies of eliminations from silanes, halodisilanes and germanes in the gas, r²SCAN+rVV10 with zero-point terms was off by 0.18 eV on average (8%), and missed our mark on the changes between like reactions (0.28 eV off, or about 100% of their mean size). On those molecules ωB97M-V (7%) and CCSD(T) (5%) met our marks. The highest step of one atom's removal didn't predict the measured activation energies of eight whole etches of Si and SiO₂, and missed our mark. Three of those, all by halogens or their atoms, had a stage for which no path to a stable product was found, and the other five were off by 0.8 eV on average (about 80%). These checks, and any counts of repeated searches, are from calculations in our DFT code, another code. The quickest 26 of 28 steps that were searched afresh in both codes had the same sort of outcome, though in one a search found only a part of the path. Their r²SCAN+rVV10 barriers and other energies differed by a mean 0.018 eV (under 2%), and by at most 0.05 eV but for two reaction energies (0.13 and 0.28 eV), whose searches probably found different products. The other 2 weren't compared. RPBE has no dispersion term, so can put a state that dispersion binds, as it does a large adsorbed molecule, far too high. The methods' agreement is therefore also counted without it. A value “on a cluster” is a hybrid's on the slab, corrected to the named method on a cluster that is cut from it, and so isn't independent of that hybrid's."], "members": [{"member": "0, (*O)₂SiF₂, bond to *O (a back bond)", "note": "Its own record lists a doubt.", "r²SCAN+rVV10": -0.5, "CCSD(T) on a cluster": -0.5, "HSE06-D3(BJ)": -0.52, "rev-vdW-DF2": -0.48, "RPBE": -0.15, "ωB97M-V on a cluster": -0.51}, {"member": "1, (*O)SiF₃, bond to *O (a back bond)", "r²SCAN+rVV10": -0.45, "CCSD(T) on a cluster": -0.44, "HSE06-D3(BJ)": -0.45, "rev-vdW-DF2": -0.41, "RPBE": -0.04, "ωB97M-V on a cluster": -0.44}], "agreement": {"margin": 0.03, "all methods but CCSD(T) on a cluster and RPBE and ωB97M-V on a cluster": {"on_each_member's_sign": {"agree": 2, "disagree": 0}, "on_each_pair's_order": {"agree": 1, "disagree": 0}}, "all methods": {"on_each_member's_sign": {"agree": 2, "disagree": 0}, "on_each_pair's_order": {"agree": 1, "disagree": 0}}, "HSE06-D3(BJ) against r²SCAN+rVV10": {"on_each_member's_sign": {"agree": 2, "disagree": 0}, "on_each_pair's_order": {"agree": 1, "disagree": 0}, "mean_difference": -0.01, "mean_absolute_difference_as_percent_of_the_mean_size": 2.1, "mean_absolute_difference_in_changes_between_members_as_percent_of_their_mean_size": 40.0}, "rev-vdW-DF2 against r²SCAN+rVV10": {"on_each_member's_sign": {"agree": 2, "disagree": 0}, "on_each_pair's_order": {"agree": 1, "disagree": 0}, "mean_difference": 0.03, "mean_absolute_difference_as_percent_of_the_mean_size": 6.3, "mean_absolute_difference_in_changes_between_members_as_percent_of_their_mean_size": 40.0}, "CCSD(T) on a cluster against r²SCAN+rVV10": {"on_each_member's_sign": {"agree": 2, "disagree": 0}, "on_each_pair's_order": {"agree": 1, "disagree": 0}, "mean_difference": 0.005, "mean_absolute_difference_as_percent_of_the_mean_size": 1.1, "mean_absolute_difference_in_changes_between_members_as_percent_of_their_mean_size": 20.0}, "RPBE against r²SCAN+rVV10": {"on_each_member's_sign": {"agree": 2, "disagree": 0}, "on_each_pair's_order": {"agree": 1, "disagree": 0}, "mean_difference": 0.38, "mean_absolute_difference_as_percent_of_the_mean_size": 80.0, "mean_absolute_difference_in_changes_between_members_as_percent_of_their_mean_size": 120.0}, "ωB97M-V on a cluster against r²SCAN+rVV10": {"on_each_member's_sign": {"agree": 2, "disagree": 0}, "on_each_pair's_order": {"agree": 1, "disagree": 0}, "mean_difference": 0.0, "mean_absolute_difference_as_percent_of_the_mean_size": 2.1, "mean_absolute_difference_in_changes_between_members_as_percent_of_their_mean_size": 40.0}}}, {"quantity": "the reaction energy, in eV", "methods_and_checks": ["Plane-wave PAW DFT on slabs in VASP 6.6.1, with no zero-point terms. A learned potential proposed the structures, r²SCAN+rVV10 converged them, and any other method is a single point on those. Where 17 saddles from the same search were set against experiments, mostly for small molecules on silicon and metals, r²SCAN+rVV10's energy from the gas was off by 0.38 eV on average (70% of their mean size), and too low in 16. Against seven measured activation energies of eliminations from silanes, halodisilanes and germanes in the gas, r²SCAN+rVV10 with zero-point terms was off by 0.18 eV on average (8%), and missed our mark on the changes between like reactions (0.28 eV off, or about 100% of their mean size). On those molecules ωB97M-V (7%) and CCSD(T) (5%) met our marks. The highest step of one atom's removal didn't predict the measured activation energies of eight whole etches of Si and SiO₂, and missed our mark. Three of those, all by halogens or their atoms, had a stage for which no path to a stable product was found, and the other five were off by 0.8 eV on average (about 80%). These checks, and any counts of repeated searches, are from calculations in our DFT code, another code. The quickest 26 of 28 steps that were searched afresh in both codes had the same sort of outcome, though in one a search found only a part of the path. Their r²SCAN+rVV10 barriers and other energies differed by a mean 0.018 eV (under 2%), and by at most 0.05 eV but for two reaction energies (0.13 and 0.28 eV), whose searches probably found different products. The other 2 weren't compared. RPBE has no dispersion term, so can put a state that dispersion binds, as it does a large adsorbed molecule, far too high. The methods' agreement is therefore also counted without it. A value “on a cluster” is a hybrid's on the slab, corrected to the named method on a cluster that is cut from it, and so isn't independent of that hybrid's."], "members": [{"member": "0, (*O)₂SiF₂, bond to *O (a back bond)", "note": "Its own record lists a doubt.", "r²SCAN+rVV10": 0.38, "CCSD(T) on a cluster": 0.56, "HSE06-D3(BJ)": 0.39, "rev-vdW-DF2": 0.39, "RPBE": 1.09, "ωB97M-V on a cluster": 0.43}, {"member": "1, (*O)SiF₃, bond to *O (a back bond)", "r²SCAN+rVV10": 0.72, "CCSD(T) on a cluster": 0.74, "HSE06-D3(BJ)": 0.58, "rev-vdW-DF2": 0.5, "RPBE": -0.27, "ωB97M-V on a cluster": 0.72}], "agreement": {"margin": 0.03, "all methods but CCSD(T) on a cluster and RPBE and ωB97M-V on a cluster": {"on_each_member's_sign": {"agree": 2, "disagree": 0}, "on_each_pair's_order": {"agree": 1, "disagree": 0}}, "all methods": {"on_each_member's_sign": {"agree": 1, "disagree": 1}, "on_each_pair's_order": {"agree": 0, "disagree": 1}}, "HSE06-D3(BJ) against r²SCAN+rVV10": {"on_each_member's_sign": {"agree": 2, "disagree": 0}, "on_each_pair's_order": {"agree": 1, "disagree": 0}, "mean_difference": -0.065, "mean_absolute_difference_as_percent_of_the_mean_size": 13.6, "mean_absolute_difference_in_changes_between_members_as_percent_of_their_mean_size": 44.1}, "rev-vdW-DF2 against r²SCAN+rVV10": {"on_each_member's_sign": {"agree": 2, "disagree": 0}, "on_each_pair's_order": {"agree": 1, "disagree": 0}, "mean_difference": -0.105, "mean_absolute_difference_as_percent_of_the_mean_size": 20.9, "mean_absolute_difference_in_changes_between_members_as_percent_of_their_mean_size": 67.6}, "CCSD(T) on a cluster against r²SCAN+rVV10": {"on_each_member's_sign": {"agree": 2, "disagree": 0}, "on_each_pair's_order": {"agree": 1, "disagree": 0}, "mean_difference": 0.1, "mean_absolute_difference_as_percent_of_the_mean_size": 18.2, "mean_absolute_difference_in_changes_between_members_as_percent_of_their_mean_size": 47.1}, "RPBE against r²SCAN+rVV10": {"on_each_member's_sign": {"agree": 1, "disagree": 1}, "on_each_pair's_order": {"agree": 0, "disagree": 1}, "mean_difference": -0.14, "mean_absolute_difference_as_percent_of_the_mean_size": 154.5, "mean_absolute_difference_in_changes_between_members_as_percent_of_their_mean_size": 500.0}, "ωB97M-V on a cluster against r²SCAN+rVV10": {"on_each_member's_sign": {"agree": 2, "disagree": 0}, "on_each_pair's_order": {"agree": 1, "disagree": 0}, "mean_difference": 0.025, "mean_absolute_difference_as_percent_of_the_mean_size": 4.5, "mean_absolute_difference_in_changes_between_members_as_percent_of_their_mean_size": 14.7}}}]}